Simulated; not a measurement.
{"material": "β-Al₀.₇₅Ga₁.₂₅O₃/β-Al₁.₂₅In₀.₅Ga₀.₂₅O₃ on β-Al₁.₂₅In₀.₅Ga₀.₂₅O₃(001)", "family": "junctions of β-Ga₂O₃'s alloys", "design": {"substrate": "beta-Al1.25In0.5Ga0.25O3", "face": "001", "first": "beta-Al0.75Ga1.25O3", "second": "beta-Al1.25In0.5Ga0.25O3"}, "junction": "β-Al₀.₇₅Ga₁.₂₅O₃/β-Al₁.₂₅In₀.₅Ga₀.₂₅O₃ on β-Al₁.₂₅In₀.₅Ga₀.₂₅O₃(001)", "structure": "β-gallia", "substrate": "β-Al₁.₂₅In₀.₅Ga₀.₂₅O₃", "face": "(001)", "method": {"program": "dft", "version": "0.2.0 for most permittivities and relaxations of superlattices", "settings": "PAW at 520 eV. Each layer is relaxed in r²SCAN as a strained bulk crystal. Its band edges are those of a dielectric-dependent hybrid, which is PBE0 with its share of exact exchange set once to the inverse of the layer's electronic permittivity in r²SCAN. r²SCAN adds the shifts from a finer k-mesh and from spin–orbit coupling. The potentials at the atoms of an r²SCAN superlattice line up the two layers, whose middles are held while the interfaces relax, and the barriers are the mean of its two interfaces'."}, "check_against_measurements": {"summary": "The barrier for electrons was compared with 10 measured junctions of β-(Al,Ga)₂O₃ on β-Ga₂O₃ (Bhuiyan et al., 2020, 2021 and 2023; Wakabayashi et al., 2018), each a valence offset from photoemission plus measured gaps, with up to 52% Al, which was rounded to eighths. Its mean error was 0.07 eV in a value and 0.12 eV in a change between two junctions, but nine of the ten come from one laboratory and are uncertain by 0.15 to 0.2 eV, and four are on (100), which isn't offered here since its calculated value depends by up to 0.2 eV on where the alloy's cell is cut. The barrier for holes, on which the type of alignment rests, failed its check, and the face's effect, alloys with In or more Al, other substrates and the gaps are unchecked.", "properties": {"barrier for electrons": {"bar": "met", "least_change_taken_as_resolved": "0.2 eV"}}, "failed": {"barrier for holes": "an error in a change of 0.133 eV, against a bar of 0.06 and 0.125 for predicting no change"}}, "warnings": "An alloy is one small ordered cell, the interfaces are undoped, and the atoms don't vibrate. Whether a layer could be grown, or would relax its strain, separate or take another structure, is untested.", "definitions": "The barrier for electrons is the second layer's conduction edge less the first's, and that for holes is the first's valence edge less the second's. Of the four methods, the last is the result, and the only one that the check against measurements speaks of. The substrate only sets the lattice in the plane. Strain is positive under tension, against a lattice that in an alloy is interpolated linearly between calculated ones.", "barriers_from_the_first_layer_into_the_second_eV": {"r²SCAN": {"electrons": -0.087, "holes": -0.023}, "HSE06": {"electrons": -0.152, "holes": -0.012}, "dielectric-dependent hybrid": {"electrons": -0.115, "holes": 0.087}, "that hybrid with spin–orbit coupling": {"electrons": -0.115, "holes": 0.088}}, "calculated_alignment": "between straddling and staggered, as one barrier is under 0.1 eV", "layers": [{"material": "β-Al₀.₇₅Ga₁.₂₅O₃", "is_an_ordered_model_of_an_alloy": true, "strains_along_the_cell_vectors_in_the_plane_percent": [2.09, 2.04], "principal_strains_in_the_plane_percent": [2.04, 2.09], "strain_along_the_growth_percent": -1.22, "mean_bonds_A": {"Al–O": 1.957, "Ga–O": 2.007, "Ga–O in tetrahedra": 1.855}, "electronic_permittivity_r2scan": 3.48, "share_of_exact_exchange": 0.287, "orbitals_of_the_edges_r2scan": {"valence": {"O 2p": 0.985, "Ga 3d": 0.01}, "conduction": {"O 2s": 0.304, "O 2p": 0.051, "Al 3s": 0.138, "Ga 4s": 0.5, "Ga 4p": 0.006}}, "gap_eV": {"r²SCAN": 3.374, "HSE06": 4.499, "dielectric-dependent hybrid": 5.607, "that hybrid with spin–orbit coupling": 5.608}, "structure_before_relaxing_A": {"symbols": ["O", "O", "O", "O", "O", "O", "O", "O", "O", "O", "O", "O", "Al", "Al", "Al", "Ga", "Ga", "Ga", "Ga", "Ga"], "cell": [[12.339, 0.0, 0.0], [0.0, 3.052, 0.0], [-1.361616, 0.0, 5.502034]], "positions": [[1.886157, 0.0, 0.605224], [8.055657, 1.526, 0.605224], [5.770209, 0.0, 1.414023], [11.939709, 1.526, 1.414023], [9.609327, 0.0, 2.404389], [3.439827, 1.526, 2.404389], [1.368057, 0.0, 3.097645], [7.537557, 1.526, 3.097645], [5.207175, 0.0, 4.088012], [-0.962325, 1.526, 4.088012], [9.091227, 0.0, 4.896811], [2.921727, 1.526, 4.896811], [7.716193, 0.0, 1.727639], [1.546693, 1.526, 1.727639], [3.261192, 0.0, 3.774396], [9.430692, 1.526, 3.774396], [10.949359, 0.0, 1.127917], [4.779859, 1.526, 1.127917], [0.028025, 0.0, 4.374117], [6.197525, 1.526, 4.374117]]}, "structure_after_relaxing_A": {"symbols": ["O", "O", "O", "O", "O", "O", "O", "O", "O", "O", "O", "O", "Al", "Al", "Al", "Ga", "Ga", "Ga", "Ga", "Ga"], "cell": [[12.339, 0.0, 0.0], [0.0, 3.052, 0.0], [-1.429437, 0.0, 5.501974]], "positions": [[1.825571, 0.0, 0.655005], [7.944029, 1.526, 0.618006], [5.799016, 0.0, 1.426637], [12.011949, 1.526, 1.457316], [9.523527, 0.0, 2.350554], [3.372244, 1.526, 2.388855], [1.393371, 0.0, 3.115116], [7.484201, 1.526, 3.075966], [5.073536, 0.0, 4.048637], [-1.01141, 1.526, 4.074986], [9.074064, 0.0, 4.920707], [2.927322, 1.526, 4.859368], [7.663249, 0.0, 1.713692], [1.54228, 1.526, 1.749623], [3.221439, 0.0, 3.76082], [9.387162, 1.526, 3.770877], [10.996546, 0.0, 1.183024], [4.788118, 1.526, 1.142194], [-0.007119, 0.0, 4.371053], [6.086536, 1.526, 4.337303]]}}, {"material": "β-Al₁.₂₅In₀.₅Ga₀.₂₅O₃", "is_an_ordered_model_of_an_alloy": true, "strains_along_the_cell_vectors_in_the_plane_percent": [0.0, 0.0], "principal_strains_in_the_plane_percent": [-0.0, 0.0], "strain_along_the_growth_percent": 0.57, "mean_bonds_A": {"In–O": 2.14, "Al–O": 1.974, "Al–O in tetrahedra": 1.784, "Ga–O in tetrahedra": 1.825}, "electronic_permittivity_r2scan": 3.33, "share_of_exact_exchange": 0.301, "orbitals_of_the_edges_r2scan": {"valence": {"O 2p": 0.969, "Al 3p": 0.019}, "conduction": {"O 2s": 0.271, "O 2p": 0.115, "In 5s": 0.273, "In 5p": 0.021, "Al 3s": 0.17, "Al 3p": 0.009, "Ga 4s": 0.14}}, "gap_eV": {"r²SCAN": 3.263, "HSE06": 4.335, "dielectric-dependent hybrid": 5.579, "that hybrid with spin–orbit coupling": 5.581}, "structure_before_relaxing_A": {"symbols": ["O", "O", "O", "O", "O", "O", "O", "O", "O", "O", "O", "O", "In", "Al", "In", "Al", "Al", "Al", "Al", "Ga"], "cell": [[12.339, 0.0, 0.0], [0.0, 3.052, 0.0], [-1.302535, 0.0, 5.647745]], "positions": [[1.892656, 0.0, 0.621252], [8.062156, 1.526, 0.621252], [5.785393, 0.0, 1.45147], [11.954893, 1.526, 1.45147], [9.635145, 0.0, 2.468064], [3.465645, 1.526, 2.468064], [1.40132, 0.0, 3.17968], [7.57082, 1.526, 3.17968], [5.251073, 0.0, 4.196274], [-0.918427, 1.526, 4.196274], [9.143809, 0.0, 5.026493], [2.974309, 1.526, 5.026493], [7.734744, 0.0, 1.773392], [1.565244, 1.526, 1.773392], [3.301721, 0.0, 3.874353], [9.471221, 1.526, 3.874353], [10.96147, 0.0, 1.157788], [4.79197, 1.526, 1.157788], [0.074995, 0.0, 4.489957], [6.244495, 1.526, 4.489957]]}, "structure_after_relaxing_A": {"symbols": ["O", "O", "O", "O", "O", "O", "O", "O", "O", "O", "O", "O", "In", "Al", "In", "Al", "Al", "Al", "Al", "Ga"], "cell": [[12.339, 0.0, 0.0], [0.0, 3.052, 0.0], [-1.257452, 0.0, 5.680108]], "positions": [[1.682344, 0.0, 0.546495], [8.178203, 1.526, 0.579709], [5.603687, 0.0, 1.433982], [11.922593, 1.526, 1.427704], [9.861002, 0.0, 2.579857], [3.318072, 1.526, 2.239357], [1.226405, 0.0, 3.100037], [7.797437, 1.526, 3.419988], [5.401634, 0.0, 4.196953], [-0.82946, 1.526, 4.246765], [9.408895, 0.0, 5.124836], [2.960213, 1.526, 5.162969], [7.758083, 0.0, 1.904318], [1.420105, 1.526, 1.667965], [3.27981, 0.0, 3.797756], [9.679721, 1.526, 3.995256], [11.041863, 0.0, 1.195815], [4.717259, 1.526, 1.137311], [0.037813, 0.0, 4.479862], [6.349803, 1.526, 4.564146]]}}], "superlattice": {"thicknesses_A": {"β-Al₀.₇₅Ga₁.₂₅O₃": 13.8, "β-Al₁.₂₅In₀.₅Ga₀.₂₅O₃": 14.2}, "atoms_held": [1, 4, 7, 10, 13, 16, 19, 21, 23, 25, 26, 28, 31, 34, 37, 39, 41, 44, 46, 48, 51, 53, 54, 56, 58, 60, 63, 66, 69, 72, 75, 78, 80, 82, 85, 88, 91, 93, 95, 98], "structure_before_relaxing_A": {"symbols": ["O", "O", "O", "O", "O", "O", "O", "O", "O", "O", "O", "O", "O", "O", "O", "O", "O", "O", "O", "O", "O", "O", "O", "O", "O", "O", "O", "O", "O", "O", "Al", "Al", "Al", "Al", "Al", "Al", "Al", "Al", "Ga", "Ga", "Ga", "Ga", "Ga", "Ga", "Ga", "Ga", "Ga", "Ga", "Ga", "Ga", "O", "O", "O", "O", "O", "O", "O", "O", "O", "O", "O", "O", "O", "O", "O", "O", "O", "O", "O", "O", "O", "O", "O", "O", "O", "O", "O", "O", "O", "O", "In", "In", "Al", "Al", "In", "In", "In", "Al", "Al", "Al", "Al", "Al", "Al", "Al", "Al", "Al", "Al", "Ga", "Ga", "Ga"], "cell": [[12.339, 0.0, 0.0], [0.0, 3.052, 0.0], [5.621778, 0.0, 27.955205]], "positions": [[1.825571, 0.0, 0.655005], [12.735134, 0.0, 6.156979], [11.305697, 0.0, 11.658953], [7.944029, 1.526, 0.618006], [6.514592, 1.526, 6.11998], [5.085155, 1.526, 11.621954], [5.799016, 0.0, 1.426637], [4.369579, 0.0, 6.928611], [2.940142, 0.0, 12.430585], [12.011949, 1.526, 1.457316], [10.582512, 1.526, 6.95929], [9.153075, 1.526, 12.461264], [9.523527, 0.0, 2.350554], [8.09409, 0.0, 7.852528], [6.664653, 0.0, 13.354502], [3.372244, 1.526, 2.388855], [1.942807, 1.526, 7.890829], [12.85237, 1.526, 13.392803], [1.393371, 0.0, 3.115116], [12.302934, 0.0, 8.61709], [7.484201, 1.526, 3.075966], [6.054764, 1.526, 8.57794], [5.073536, 0.0, 4.048637], [3.644099, 0.0, 9.550611], [11.32759, 1.526, 4.074986], [9.898153, 1.526, 9.57696], [9.074064, 0.0, 4.920707], [7.644627, 0.0, 10.422681], [2.927322, 1.526, 4.859368], [13.836885, 1.526, 10.361342], [7.663249, 0.0, 1.713692], [6.233812, 0.0, 7.215666], [4.804375, 0.0, 12.71764], [1.54228, 1.526, 1.749623], [12.451843, 1.526, 7.251597], [11.022406, 1.526, 12.753571], [3.221439, 0.0, 3.76082], [14.131002, 0.0, 9.262794], [9.387162, 1.526, 3.770877], [7.957725, 1.526, 9.272851], [10.996546, 0.0, 1.183024], [9.567109, 0.0, 6.684998], [8.137672, 0.0, 12.186972], [4.788118, 1.526, 1.142194], [3.358681, 1.526, 6.644168], [14.268244, 1.526, 12.146142], [12.331881, 0.0, 4.371053], [10.902444, 0.0, 9.873027], [6.086536, 1.526, 4.337303], [4.657099, 1.526, 9.839277], [9.819025, 0.0, 17.141484], [8.561573, 0.0, 22.821592], [3.975884, 1.526, 17.174698], [15.057432, 1.526, 22.854806], [13.740368, 0.0, 18.028971], [12.482916, 0.0, 23.709079], [7.720274, 1.526, 18.022693], [6.462822, 1.526, 23.702801], [5.658683, 0.0, 19.174846], [16.740231, 0.0, 24.854954], [11.454753, 1.526, 18.834346], [10.197301, 1.526, 24.514454], [10.620538, 0.0, 14.014918], [9.363086, 0.0, 19.695026], [8.105634, 0.0, 25.375134], [4.85257, 1.526, 14.334869], [15.934118, 1.526, 20.014977], [14.676666, 1.526, 25.695085], [14.795767, 0.0, 15.111834], [13.538315, 0.0, 20.791942], [12.280863, 0.0, 26.47205], [8.564673, 1.526, 15.161646], [7.307221, 1.526, 20.841754], [6.049769, 1.526, 26.521862], [6.464028, 0.0, 16.039717], [5.206576, 0.0, 21.719825], [16.288124, 0.0, 27.399933], [12.354346, 1.526, 16.07785], [11.096894, 1.526, 21.757958], [9.839442, 1.526, 27.438066], [15.894764, 0.0, 18.499307], [14.637312, 0.0, 24.179415], [9.556786, 1.526, 18.262954], [8.299334, 1.526, 23.943062], [12.673943, 0.0, 14.712637], [11.416491, 0.0, 20.392745], [10.159039, 0.0, 26.072853], [6.734854, 1.526, 14.910137], [5.477402, 1.526, 20.590245], [16.55895, 1.526, 26.270353], [6.839544, 0.0, 17.790804], [5.582092, 0.0, 23.470912], [12.85394, 1.526, 17.7323], [11.596488, 1.526, 23.412408], [9.431946, 0.0, 15.394743], [8.174494, 0.0, 21.074851], [6.917042, 0.0, 26.754959], [3.404936, 1.526, 15.479027], [14.486484, 1.526, 21.159135], [13.229032, 1.526, 26.839243]]}, "structure_after_relaxing_A": {"symbols": ["O", "O", "O", "O", "O", "O", "O", "O", "O", "O", "O", "O", "O", "O", "O", "O", "O", "O", "O", "O", "O", "O", "O", "O", "O", "O", "O", "O", "O", "O", "Al", "Al", "Al", "Al", "Al", "Al", "Al", "Al", "Ga", "Ga", "Ga", "Ga", "Ga", "Ga", "Ga", "Ga", "Ga", "Ga", "Ga", "Ga", "O", "O", "O", "O", "O", "O", "O", "O", "O", "O", "O", "O", "O", "O", "O", "O", "O", "O", "O", "O", "O", "O", "O", "O", "O", "O", "O", "O", "O", "O", "In", "In", "Al", "Al", "In", "In", "In", "Al", "Al", "Al", "Al", "Al", "Al", "Al", "Al", "Al", "Al", "Ga", "Ga", "Ga"], "cell": [[12.339, 0.0, 0.0], [0.0, 3.052, 0.0], [5.621778, 0.0, 27.955205]], "positions": [[1.740726, 0.0, 0.543373], [12.735134, 0.0, 6.156979], [11.250679, 0.0, 11.656784], [8.009153, 1.526, 0.703266], [6.514592, 1.526, 6.11998], [5.140209, 1.526, 11.653405], [5.843633, 0.0, 1.42316], [4.369579, 0.0, 6.928611], [3.019268, -0.0, 12.503134], [11.985988, 1.526, 1.470714], [10.582512, 1.526, 6.95929], [9.105164, 1.526, 12.413194], [9.546734, -0.0, 2.36829], [8.09409, 0.0, 7.852528], [6.751427, -0.0, 13.462994], [3.348278, 1.526, 2.378354], [1.942807, 1.526, 7.890829], [12.852244, 1.526, 13.256781], [1.382042, 0.0, 3.088069], [12.302934, 0.0, 8.61709], [7.495862, 1.526, 3.105806], [6.054764, 1.526, 8.57794], [5.067663, 0.0, 4.025703], [3.644099, 0.0, 9.550611], [11.331919, 1.526, 4.098172], [9.898153, 1.526, 9.57696], [9.074064, 0.0, 4.920707], [7.61673, 0.0, 10.414911], [2.927322, 1.526, 4.859368], [13.86954, 1.526, 10.367287], [7.697012, -0.0, 1.784667], [6.233812, 0.0, 7.215666], [4.927679, -0.0, 12.784785], [1.519389, 1.526, 1.669379], [12.451843, 1.526, 7.251597], [10.933849, 1.526, 12.732827], [3.189491, 0.0, 3.751684], [14.131002, 0.0, 9.262794], [9.41851, 1.526, 3.783292], [7.957725, 1.526, 9.272851], [10.993811, 0.0, 1.144971], [9.567109, 0.0, 6.684998], [8.11109, 0.0, 12.182733], [4.809295, 1.526, 1.212781], [3.358681, 1.526, 6.644168], [14.361244, 1.526, 12.129094], [12.331881, 0.0, 4.371053], [10.894371, 0.0, 9.869635], [6.086536, 1.526, 4.337303], [4.672396, 1.526, 9.861021], [9.793477, 0.0, 17.13911], [8.561573, 0.0, 22.821592], [4.024887, 1.526, 17.168428], [15.057432, 1.526, 22.854806], [13.740368, 0.0, 18.028971], [12.477611, 0.0, 23.69695], [7.720274, 1.526, 18.022693], [6.462596, 1.526, 23.714189], [5.658683, 0.0, 19.174846], [16.733894, 0.0, 24.835506], [11.454753, 1.526, 18.834346], [10.204523, 1.526, 24.52385], [10.683715, -0.0, 14.104156], [9.363086, 0.0, 19.695026], [8.118418, -0.0, 25.379047], [4.837242, 1.526, 14.15107], [15.934118, 1.526, 20.014977], [14.663372, 1.526, 25.695115], [14.850529, -0.0, 15.206141], [13.538315, 0.0, 20.791942], [12.315541, 0.0, 26.462681], [8.512979, 1.526, 15.119375], [7.307221, 1.526, 20.841754], [6.049692, 1.526, 26.535466], [6.411339, 0.0, 16.021577], [5.206576, 0.0, 21.719825], [16.246029, 0.0, 27.306689], [12.331403, 1.526, 16.119714], [11.096894, 1.526, 21.757958], [9.833676, 1.526, 27.451291], [15.894764, 0.0, 18.499307], [14.603594, -0.0, 24.180542], [9.556786, 1.526, 18.262954], [8.307697, 1.526, 23.950729], [12.766458, -0.0, 14.800702], [11.416491, 0.0, 20.392745], [10.186337, -0.0, 26.090793], [6.650219, 1.526, 14.883458], [5.477402, 1.526, 20.590245], [16.56287, 1.526, 26.198755], [6.82565, 0.0, 17.783835], [5.582092, 0.0, 23.470912], [12.863266, 1.526, 17.752947], [11.596488, 1.526, 23.412408], [9.4099, -0.0, 15.401825], [8.174494, 0.0, 21.074851], [6.937466, -0.0, 26.75873], [3.502831, 1.526, 15.434862], [14.486484, 1.526, 21.159135], [13.246032, 1.526, 26.900798]]}}, "run_times": ["r²SCAN relaxation of a strained layer in the DFT code, 2 runs (20 atoms): 23 to 30 s each on 16 vCPUs (AMD EPYC).", "r²SCAN bands and permittivity of a strained layer in the DFT code, 2 runs (20 atoms): 82 to 163 s each on 16 vCPUs (AMD EPYC, Intel Xeon).", "r²SCAN, HSE06, dielectric-dependent hybrid and spin–orbit levels of a strained layer in the DFT code, 2 runs (20 atoms): 152 to 187 s each on 16 vCPUs (AMD EPYC, Intel Xeon).", "r²SCAN relaxation of the superlattice (100 atoms): 65 s on 16 vCPUs (AMD EPYC)."]}